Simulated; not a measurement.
{"formula": "Ag2MnF6", "space_group": "C2/m", "property": "lattice thermal conductivity", "of": {"temperature_K": 600}, "method": {"name": "the phonons' Boltzmann equation by relaxation times, with three-phonon and isotope scattering but none by spins, and wave-like tunnelling between branches, on forces from r²SCAN+U", "program": "The DFT code and phono3py 4.13, with our own scripts for the force constants", "known_error": "In our tests near 300 K, some in PBEsol, crystals that were too anharmonic for this method or had imaginary modes came out at 0.3 to 4 times the measured value."}, "notes": ["The crystal is taken as perfectly ordered, and any mixing of its elements on one kind of site, as in a solid solution, would usually lower the conductivity, and greatly if their masses differ widely.", "The forces are those of the ferromagnetic state that was calculated, at 0 K. Heat that the spins carry is left out, and so is their scattering of phonons. That scattering would lower the lattice's part, above all where the spins are disordered. In our test at 300 K, MnF₂, MnO and MnTe, and NiO and Fe₂O₃ with a U, came out at 0.7 to 1.4 times their measured conductivities, but Cr₂O₃ at 3.4 times.", "An element's sites are numbered in the order in which the structure lists them.", "Wavevectors q are in the reciprocal axes of the conventional cell.", "The remaining notes are on the crystal's structure and ground state.", "In our tests on five chlorides and bromides, the gap in r²SCAN with a U was up to 1.5 eV too narrow. We have tested no fluoride, whose gap may be several eV too narrow.", "r²SCAN+U can choose the wrong magnetic order, or give one to a crystal that really has none."], "caution": "Some of these results are doubtful; see the notes after them.", "structure": {"cell": {"a": 6.63, "b": 7.154, "c": 5.624, "beta": 114.47}, "sites": [["Ag", "4i", 0.354, 0, 0.6356], ["Mn", "2a", 0, 0, 0], ["F", "4i", 0.2815, 0, 0.0219], ["F", "8j", 0.0807, 0.175, 0.2594]], "relaxed_in": "r²SCAN+U (U = 1.7 eV on Mn)", "starting_structure": "a calculated one from the Alexandria database"}, "values": {"conductivity_W_per_m_K": null}, "ground_state": {"method": "r²SCAN+U", "program": "dft", "energy_above_hull_meV_per_atom": 0, "magnetic_order": "ferromagnetic", "kind_of_order_is_decided_in_this_method": false}, "notes_on_the_results": {"notes": ["The conductivity isn't settled, since the fitted force constants give imaginary phonons, among them one of 15i cm⁻¹ at q = (1/9, 0, 1/9) (in the Brillouin zone of C2/m), with 91% of its kinetic energy on F (49% on F2 and 43% on F1), so the crystal may be unstable at 0 K in this method, though the error from the fit or the k-points can be as large in a soft mode.", "With the imaginary modes simply left out, phono3py gives 0.84 W/(m K) at 600 K, as a mean over directions, with principal values from 0.69 to 1.0. That is by relaxation times and tunnelling, and without four-phonon scattering. It may be far off, and counts as no value. In our test in DFT, five real crystals with modes of up to 110i cm⁻¹ came out at 0.3 to 1.9 times their measured conductivities.", "Its harmonic spectrum, by frozen waves, leaves it unsettled whether any mode is imaginary. The lowest came out at 13i cm⁻¹ at q = (0, 0, 1/5).", "The remaining notes are on the crystal's structure and ground state.", "The magnetic order is undecided, since the lowest states are too close to rank with confidence.", "The gap depends on the order: in r²SCAN+U and on the same k-points, another state, with opposed spins and no net moment, has a gap that is 0.07 eV wider."]}, "run_times": {"this_property": ["Drawing of randomly displaced supercells: 2 s on 4 vCPUs (AMD EPYC).", "r²SCAN+U single point, 162 runs (spin-polarised): from 7 s (27 atoms, 16 k-points) to 53 s (45 atoms, 16 k-points) on 16 vCPUs, summing to 45 min.", "PBEsol+U single point, 3 runs (9 atoms, spin-polarised): from 7 s (100 k-points) to 18 s (360 k-points) on 4 vCPUs (AMD EPYC), summing to 40 s.", "PBEsol+U relaxation (9 atoms, 100 k-points, spin-polarised, 7 steps): 15 s on 4 vCPUs (AMD EPYC).", "PBEsol+U relaxation (9 atoms, 160 k-points, spin-polarised, 2 steps): 8 s on 16 vCPUs (AMD EPYC).", "PBEsol+U single point with band energies (9 atoms, 324 k-points, bands at 301 k-points, spin-polarised): 13 s on 16 vCPUs (AMD EPYC).", "PBEsol+U single point with band energies (9 atoms, 324 k-points, bands at 20 k-points, spin-polarised): 16 s on 4 vCPUs (AMD EPYC).", "PBEsol+U DFPT permittivity and Born charges with their ground state (9 atoms, 192 k-points, further k-points of its own for the field's response, spin-polarised): 22 s on 16 vCPUs (AMD EPYC).", "phono3py, harmonic phonons, after a fit of force constants to given forces (9 atoms, 1,134 q-points): 45 s on 16 vCPUs (Intel Xeon).", "phono3py, phonon Boltzmann transport by relaxation times with three-phonon scattering, after a fit of force constants to given forces (9 atoms, 1,134 q-points): 3.0 min on 16 vCPUs (Intel Xeon).", "Together these used 13 vCPU-hours."]}}